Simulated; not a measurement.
{"formula": "Mn4AuGaN2", "space_group": "P-6m2", "property": "orbital make-up of the electronic states", "method": {"name": "r²SCAN, with Löwdin's projections of the states", "program": "our DFT code", "known_error": "In our tests on 61 crystals, our DFT code and VASP agreed within 0.05 eV on a centre and 1 point on a share nine times in ten, but another choice of orbitals often changes a share by 10 to 60% of itself, and typically moves a centre by 0.1 eV, or by 0.3 for an early metal's d and 0.7 for a metal's p."}, "notes": ["Our DFT code projects the states on free atoms' orbitals, made orthogonal by Löwdin's method, and our own script averages over energy, so counts and shares are approximate.", "A shell's centre is the mean energy of the middle 80% of its filled states, over all its element's atoms, and its marks are the means around their 10% and 90% points. Its count includes its share of the bonds, so a formally empty shell has one too.", "What a shell has below the lowest energy that is counted, as in the 2s bands of N, O and F, is left out, so its count can be short.", "Energies are from the Fermi level, and states are counted down to −12 eV, or −17 for Ga 4s. A shell may have gaps between its marks, so its centre is a mean and needn't be a level. Weight in a distant band can pull a mark far out, and the centre too.", "Densities of states are of both spins, and are converged to about 5%, except beside narrow peaks and in dips. Those at the Fermi level are averaged over about 0.1 eV, so beside a steep edge they take in its tail.", "The rest of the states lies in shells that aren't named, such as most elements' outer s, or in no orbital, as between the atoms. Most metals' empty p shells aren't projected on, so their neighbours' counts and shares take in part of that weight.", "These states are calculated without spin–orbit coupling, which would split Au 5d.", "The remaining notes are on the crystal's structure and ground state.", "r²SCAN can give a metal moments that are too large, or that the real one lacks, and can choose the wrong order.", "r²SCAN's large moments on Mn made several metals' volumes over 5% too large in our tests."], "caution": "The crystal's structure or ground state is in some doubt; see the notes after the results.", "structure": {"cell": {"a": 2.975, "c": 13.221}, "sites": [["Mn", "2g", 0, 0, 0.3406], ["Mn", "2h", "1/3", "2/3", 0.1669], ["Au", "1a", 0, 0, 0], ["Ga", "1d", "1/3", "2/3", 0.5], ["N", "2i", "2/3", "1/3", 0.2532]], "relaxed_in": "r²SCAN", "starting_structure": "a calculated one from the Open Quantum Materials Database"}, "values": {"filled_shells": {"Mn 3d": {"electrons_per_atom": 5.4, "centre_eV": -3.41, "lower_mark_eV": -6.1, "upper_mark_eV": -1.4}, "Au 5d": {"electrons_per_atom": 9.7, "centre_eV": -4.9, "lower_mark_eV": -6.4, "upper_mark_eV": -2.8}, "Ga 4s": {"electrons_per_atom": 1.3, "centre_eV": -6.57, "lower_mark_eV": -9.9, "upper_mark_eV": -1.8}, "Ga 4p": {"electrons_per_atom": 2.4, "centre_eV": -3.75, "lower_mark_eV": -8.2, "upper_mark_eV": -0.9}, "N 2p": {"electrons_per_atom": 4.4, "centre_eV": -5.33, "lower_mark_eV": -7.4, "upper_mark_eV": -1.7}}, "states_at_the_fermi_level_per_eV_per_atom": 0.43, "mean_states_per_eV_per_atom_in_ranges_from_the_fermi_level": {"−1.5 to 0 eV": 0.35, "−0.3 to 0 eV": 0.4, "0 to 0.3 eV": 0.47, "0 to 1.5 eV": 0.44}, "shares_at_the_fermi_level_percent": {"Mn 3d": 54, "N 2p": 13, "Ga 4p": 11, "Ga 4s": 3, "Au 5d": 3, "the rest": 15}, "states_at_the_fermi_level_per_eV_per_atom_of_its_element": {"Mn 3d": 0.47, "Au 5d": 0.11, "Ga 4s": 0.11, "Ga 4p": 0.38, "N 2p": 0.23}}, "ground_state": {"method": "r²SCAN", "program": "our DFT code", "energy_above_hull_meV_per_atom": 73, "magnetic_order": "antiferromagnetic"}, "notes_on_the_results": {"notes": ["Within 1.5 eV of the Fermi level the density of states, per eV and atom and averaged over about 0.1 eV, is highest (0.85) at +1.45 eV. Within 1.5 eV of the Fermi level it is lowest (0.29) at −0.45 eV.", "The remaining notes are on the crystal's structure and ground state.", "In its magnetic order, a distortion strains the crystal by up to 1.4% and shifts atoms by up to 0.08 Å, which is averaged out in the structure that is given."]}, "run_times": {"this_property": ["Our DFT code, r²SCAN single point with density of states (16 atoms, 252 k-points, 1,430-point k-mesh for the density of states, spin-polarised): 84 s on 16 vCPUs (AMD EPYC)."]}}